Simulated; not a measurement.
{"formula": "CH8N3O4PS", "space_group": "C2/c", "property": "band gap", "method": {"name": "HSE06, without phonons or spin–orbit coupling, but for the values that name the coupling", "program": "dft", "known_error": "In our tests on crystals of molecules or rare-gas atoms, HSE06's gap was 2 to 4.6 eV narrower than our G₀W₀'s and 3.8 narrower than one measured band gap, though 0.3 above one edge of absorption."}, "notes": ["Coordinates of k are in the reciprocal axes of the conventional cell."], "values": {"band_gap_eV": 4.9, "gap_type": "direct", "valence_top_at": "zone-boundary point k = (1, 0, 0)", "conduction_bottom_at": "zone-boundary point k = (1, 0, 0)", "least_direct_gap_eV": 4.9, "band_gap_with_spin_orbit_eV": 4.9}, "structure": {"cell": {"a": 19.46, "b": 8.881, "c": 8.237, "beta": 106.86}, "sites": [["C", "8f", 0.2337, 0.0735, 0.0847], ["H", "8f", 0.0576, 0.5105, 0.6143], ["H", "8f", 0.067, 0.2858, 0.2762], ["H", "8f", 0.0792, 0.1078, 0.827], ["H", "8f", 0.0777, 0.0079, 1.008], ["H", "8f", 0.114, 0.1817, 0.0259], ["H", "8f", 0.1592, 0.4561, 0.8296], ["H", "8f", 0.1767, 0.0608, 0.3829], ["H", "8f", 0.2027, 0.4315, 0.505], ["P", "8f", 0.0421, 0.2765, 0.522], ["O", "8f", 0.0337, 0.3215, 0.0802], ["O", "8f", 0.0481, 0.131, 0.6188], ["O", "8f", 0.075, 0.4056, 0.6529], ["O", "8f", 0.0907, 0.2629, 0.3991], ["N", "8f", 0.1067, 0.0833, 0.9548], ["N", "8f", 0.1748, 0.0247, 0.9651], ["N", "8f", 0.2049, 0.4905, 0.9164], ["S", "8f", 0.2282, 0.2105, 0.224]], "relaxed_in": "r²SCAN+rVV10", "starting_structure": "a measured one from the Crystallography Open Database"}, "ground_state": {"method": "r²SCAN+rVV10", "program": "dft", "energy_above_hull_meV_per_atom": 113, "band_gap_eV": 4.0, "magnetic_order": "none"}, "notes_on_the_results": {"notes": ["The valence bands are as high at Γ, to within 0.01 eV.", "Spin–orbit coupling doesn't change the gap in r²SCAN on this structure, and so is taken not to change HSE06's."]}, "run_times": {"this_property": ["HSE06 single point with band energies (72 atoms, 9 k-points, bands at 5 k-points): 27 s on 16 vCPUs (AMD EPYC).", "r²SCAN single point, 2 runs (72 atoms): 9 s (16 k-points) and 15 s (60 k-points) on 16 vCPUs.", "r²SCAN single point with band energies, 2 runs (72 atoms, 16 k-points): 15 s (bands at 12 k-points) and 35 s (bands at 54 k-points) on 16 vCPUs (Intel Xeon).", "r²SCAN+SOC single point with band energies (72 atoms, 16 k-points, with a search for the band edges over many further k-points): 51 s on 16 vCPUs (Intel Xeon).", "Together these used 41 vCPU-minutes.", "Of these, the runs added for a study of the band edges with spin–orbit coupling (methods run: r²SCAN, r²SCAN+SOC) used 33 vCPU-minutes.", "A calculation may also rest on runs that weren't added for it."]}}